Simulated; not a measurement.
{"formula": "Ag2CdSnSe2S2", "space_group": "Fmm2", "property": "point defect", "of": {"defect": "Fe on Sn's site"}, "method": {"name": "DD-RSH-CAM supercell at one k-point, with the atoms held where r²SCAN+rVV10 left them after a search in PBEsol, and corrected for its size", "program": "VASP 6.6.1, with our DFT code for the band gap and the permittivities, and pydefect 0.10.1 for the correction", "known_error": "Only four levels of V to Ni in semiconductors were checked, which were 0.5 eV from measured ones on average and up to 1.2."}, "notes": ["Those differ slightly, which adds to the error of any difference between the runs, and can by itself fail a check.", "The remaining notes are on the crystal's structure and ground state.", "r²SCAN+rVV10 puts Cu's and Ag's filled d levels too high, so such a compound's gap is typically 0.6 to 1.1 eV too narrow, and can close."], "caution": "Some of these results are doubtful; see the notes after them.", "values": {"stable_charges": null, "transition_levels": null}, "structure": {"cell": {"a": 8.147, "b": 8.372, "c": 12.096}, "sites": [["Ag", "8b", 0.25, 0.25, 0], ["Cd", "4a", 0, 0, 0.2307], ["Sn", "4a", 0, 0, 0.7364], ["Se", "8c", 0, 0.2445, 0.8604], ["S", "8d", 0.2376, 0, 0.6143]], "relaxed_in": "r²SCAN+rVV10", "starting_structure": "a calculated one from the Open Quantum Materials Database"}, "ground_state": {"method": "r²SCAN+rVV10", "program": "our DFT code", "energy_above_hull_meV_per_atom": 24, "magnetic_order": "none"}, "notes_on_the_results": {"notes": ["Charges from +2 to −4 were calculated, in a supercell of 48 atoms whose images lie 11.1 Å apart. There, at one mean-value k-point, away from Γ, VASP relaxed 34 defect structures with PBEsol, and then, with r²SCAN+rVV10, the best at each charge that the defect held. A relaxation stops, often at its first step in the second functional, once it is predicted to gain under 4 meV more in the first or 8 meV in the second, and that gain is counted. One that runs out of steps may have up to 50 meV left. The size correction (after Kumagai and Oba) uses a static permittivity of 9.5 to 10.8 by axis, from our DFT code's perturbation theory with r²SCAN. That functional gives this crystal a direct gap of only 0.35 eV, so the permittivity is a rough one, from a coarse k-mesh that avoids the points of high symmetry.", "VASP then ran DD-RSH-CAM on five of the defect's structures and on the perfect cell, with the atoms held. Those are the states that were stable in r²SCAN or might become so, with any other spin that lay lowest in PBEsol but that neither of the two could hold, and the hybrid hasn't tested any other charge. The valence-band top is the perfect cell's highest level, moved by r²SCAN's step from its k-point to the true top, and the gap of 1.2 eV is DD-RSH-CAM's by our DFT code. These values leave out spin–orbit coupling, which hardly changes the ground state's gap. DD-RSH-CAM's share of exact exchange falls from 100% at short range to 12% at long range, which is the inverse of the crystal's electronic permittivity, and is half way between at 0.4 Å.", "Its levels in DD-RSH-CAM aren't settled, since at a charge of 0 a carrier has a wide orbital, which in so small a cell gains up to 0.2 eV too much by exchange with itself.", "Counting from the valence-band top, the study from r²SCAN+rVV10's energies, in HSE06's gap of 0.9 eV, has (0/−1) at 0.08 eV. That puts (0/−1) 0.82 eV below HSE06's conduction-band bottom.", "These further numbers aren't settled. By DD-RSH-CAM's own states, at +2, +1, 0, −1 and −4, (0/−1) lies 0.18 eV above the valence-band top. The energy of so spread a hole depends on the cell. At its one k-point, the perfect crystal's highest filled level lies 0.21 eV below the valence-band top, and the hole gains up to 0.21 eV by exchange with itself."]}, "run_times": {"this_property": ["Our DFT code, r²SCAN DFPT permittivity and Born charges with their ground state (8 atoms, 180 k-points, further k-points of its own for the field's response): 62 s on 16 vCPUs (AMD EPYC).", "Our DFT code, RPA@r²SCAN dielectric matrix at one q-point with its ground state (8 atoms, 4 k-points, 860 empty bands, 150 eV screening cutoff): 32 s on 16 vCPUs (AMD EPYC).", "Our DFT code, DD-RSH-CAM single point (8 atoms, 75 k-points): 71 s on 16 vCPUs (AMD EPYC).", "Our DFT code, DD-RSH-CAM's screened stand-in single point with band energies (8 atoms, 75 k-points, bands at 1 k-point): 90 s on 16 vCPUs (AMD EPYC).", "Our DFT code, r²SCAN single point, 2 runs (8 atoms): 11 s (45 k-points) and 28 s (180 k-points) on 4 vCPUs (AMD EPYC).", "Our DFT code, r²SCAN single point with band energies, 3 runs (8 atoms, 128 k-points): from 12 s (bands at 4 k-points) to 45 s (bands at 110 k-points) on 4 vCPUs (AMD EPYC), summing to 77 s.", "Our DFT code, HSE06 single point with band energies (8 atoms, 75 k-points, bands at 1 k-point): 93 s on 16 vCPUs (AMD EPYC).", "Our DFT code, HSE06 single point (8 atoms, 75 k-points): 62 s on 16 vCPUs (AMD EPYC).", "Our DFT code, r²SCAN single point with band energies (8 atoms, 5×5×5 k-mesh, bands at 4 k-points): 15 s on 4 vCPUs (AMD EPYC).", "Our DFT code, r²SCAN DFPT permittivity and Born charges with their ground state (8 atoms, 45 k-points): 8.3 min on 4 vCPUs (AMD EPYC).", "Our DFT code, r²SCAN DFPT Γ-point phonons with their ground state (8 atoms, 45 k-points): 12 min on 16 vCPUs (AMD EPYC).", "pydefect, finite-size charge corrections, 43 runs: 1 to 3 s each on 4 vCPUs, summing to 94 s.", "Its runs, timed or not, include those on the perfect crystal, and the semilocal search for the defect's structures."]}}